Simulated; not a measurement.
{"formula": "NiInTeO6", "space_group": "P4_2nm", "property": "magnetic ordering temperature, exchange couplings and magnons", "method": {"name": "r²SCAN+U (U = 2.4 eV on Ni) fit to collinear orders' energies, with a classical Monte Carlo", "program": "The DFT code and UppASD 6.0.2", "known_error": "On oxides and fluorides with a U it was mostly too low, and came within a quarter of the measured ordering temperature for 7 of 9 in our first test but only 1 of 11 in a second, where it gave 0.1 to 2 times the measured one, and it was far too high for a ferromagnetic iodide."}, "notes": ["These values belong to the calculated collinear order, which may well not be the real one, and another order would have others.", "The couplings are from the energies of collinear orders, with the relaxed crystal held. 14 runs were made, in cells of up to 36 atoms. The k-meshes have 50 to 100 points.", "The model leaves out anisotropy, which can hold a collinear order against a small gain.", "The Curie–Weiss temperature is much rougher than an ordering temperature, and can have the wrong sign where couplings compete.", "A coupling's neighbours are the number of such pairs that an atom of its first site has, on average.", "With the same couplings, quantum spins S would have mean-field and Curie–Weiss temperatures (S + 1)/S times as large as these classical ones.", "With a U the couplings and magnons may still be too strong. Classical spins order too low, which can hide that in the temperature.", "The values leave out spin–orbit coupling.", "The remaining notes are on the crystal's structure and ground state.", "In our tests on oxides, the gap in r²SCAN with a U missed measured ones by 0.5 eV on average, and was about as often too wide as too narrow.", "r²SCAN+U can choose the wrong magnetic order, or give one to a crystal that really has none."], "caution": "Some of these results are doubtful; see the notes after them.", "values": {"neel_temperature_K": null, "mean_field_temperature_K": null, "curie_weiss_temperature_K": -28, "model_keeps_the_order": false, "magnon_bandwidth_meV": null, "mean_spins_with_what_they_induce_μB": {"Ni": 1.0}, "chief_couplings": [{"pair": "Ni–Ni", "distance_Å": 4.72, "neighbours": 4, "spins": "half opposed", "J_meV": -0.66}, {"pair": "Ni–Ni", "distance_Å": 5.67, "neighbours": 4, "spins": "half opposed", "J_meV": 1.59}, {"pair": "Ni–Ni", "distance_Å": 5.67, "neighbours": 4, "spins": "half opposed", "J_meV": -0.3}, {"pair": "Ni–Ni", "distance_Å": 6.68, "neighbours": 2, "spins": "opposed", "J_meV": -4.92}]}, "structure": {"cell": {"a": 4.724, "c": 9.162}, "sites": [["Ni", "2a", 0, 0, 0], ["In", "2a", 0, 0, 0.3336], ["Te", "2a", 0, 0, 0.6661], ["O", "4c", 0.1776, 0.1776, 0.8349], ["O", "4c", 0.196, 0.196, 0.5166], ["O", "4c", 0.2053, 0.2053, 0.1597]], "relaxed_in": "r²SCAN+U (U = 2.4 eV on Ni)", "starting_structure": "a calculated one from the Alexandria database"}, "ground_state": {"method": "r²SCAN+U", "program": "dft", "energy_above_hull_meV_per_atom": 99, "magnetic_order": "antiferromagnetic"}, "notes_on_the_results": {"notes": ["They are fitted to E = −Σ J e·e over pairs of unit vectors, so a positive J favours parallel spins. There are 5 couplings, out to 9.2 Å, which take in those of longer bonds. Of the couplings, 1 is too small to tell from none, and taken as none. The fit has no separate term for 3 bonds within that reach. The fit misses the energies by 0.17 meV per spin, where those energies span 14 meV per spin. So large a misfit could hide weak couplings that matter, so the results are rough.", "All of one atom's couplings add up to: Ni +9.85 meV. In such a sum each counts as positive where it favours this order. In the model, parallel spins lie 8.6 meV per spin above this order, with the structure held.", "Cooled in UppASD, the model ends in a spiral or canted state, 0.42 meV per spin below this order. That gain is 7.9% of the cooled state's energy. In that state the Ni–Ni pairs at 5.67 Å that are opposed in this order have a mean cosine of 0.00, and the Ni–Ni pairs at 5.67 Å that are parallel in this order have a mean cosine of 0.00.", "In a classical Monte Carlo (UppASD) the cooled state orders at 8.2 K, against 41 K in mean field. Since that state isn't the collinear order that was calculated, neither of its temperatures is given as a value.", "The remaining notes are on the crystal's structure and ground state.", "The ground state's band edges weren't searched for again with spin–orbit coupling, so its gap with that may be too wide."]}, "run_times": {"this_property": ["r²SCAN+U single point, 12 runs (36 atoms, spin-polarised): from 22 s (54 k-points) to 41 s (50 k-points) on 16 vCPUs (AMD EPYC), summing to 6.0 min.", "r²SCAN+U single point, 2 runs (18 atoms, 100 k-points, spin-polarised): 24 to 36 s each on 4 vCPUs (AMD EPYC).", "UppASD, classical Heisenberg Monte Carlo temperature scan with the model's ground state (4 spins and 28 couplings per cell, supercells of some thousands of spins): 47 s on 16 vCPUs (Intel Xeon).", "Together these used 1.9 vCPU-hours."]}}